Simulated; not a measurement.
{"formula": "CsGdMgS3", "space_group": "Cmcm", "property": "effective masses", "method": {"name": "r²SCAN+rVV10 without spin–orbit coupling or phonons, as the bare bands' conductivity masses, averaged over each edge's carriers at 300 K", "program": "The DFT code and BoltzTraP2 26.3.1"}, "notes": ["A carrier's mass is the harmonic mean over directions.", "The distance to the next band is the least at one k-point, among the states within 0.1 eV of the edge.", "The masses are averaged over magnetic domains.", "Spin–orbit coupling on its heavy atoms can change the masses markedly.", "The moments are held in their order, which a real crystal may have lost at 300 K. Another order, even of nearly the same energy, can halve or double a heavy mass.", "Values are capped at 50 mₑ. A heavier mass is only rough, and the interpolation's noise can make it far too light.", "The remaining notes are on the crystal's structure and ground state.", "The gap in r²SCAN+rVV10 is typically 20 to 30% too narrow, by our tests.", "r²SCAN+rVV10 can choose the wrong magnetic order, or give one to a crystal that really has none."], "caution": "Some of these results are doubtful; see the notes after them.", "values": {"electron_mass_mₑ": 9.4, "electron_masses_by_direction_mₑ": {"along c": 5.2, "along a": 8.9, "along b": "over 50"}, "electron_density_of_states_mass_mₑ": 12, "effective_density_of_conduction_states_at_300_K_per_cm3": 9.8e+20, "distance_to_the_next_conduction_band_of_its_spin_eV": 0.0, "hole_mass_mₑ": 3.6, "hole_masses_by_direction_mₑ": {"along a": 2.1, "along b": 3.8, "along c": 12}, "hole_density_of_states_mass_mₑ": 7.4, "effective_density_of_valence_states_at_300_K_per_cm3": 5.1e+20, "distance_to_the_next_valence_band_of_its_spin_eV": 0.0}, "structure": {"cell": {"a": 4.123, "b": 15.237, "c": 10.847}, "sites": [["Cs", "4c", 0, 0.2632, 0.25], ["Gd", "4a", 0, 0, 0], ["Mg", "4c", 0, 0.5415, 0.25], ["S", "4c", 0, 0.9519, 0.25], ["S", "8f", 0, 0.3838, 0.5557]], "relaxed_in": "r²SCAN+rVV10", "starting_structure": "a calculated one from the Open Quantum Materials Database"}, "ground_state": {"method": "r²SCAN+rVV10", "program": "dft", "energy_above_hull_meV_per_atom": 42, "magnetic_order": "antiferromagnetic"}, "notes_on_the_results": {"notes": ["Electrons: 5.19 mₑ along c, 8.88 along a and 66 along b, with a harmonic mean of 9.36. Their density-of-states mass, with all bands and valleys, is 11.5 mₑ. Two bands of one spin meet at the edge, to within 5 meV.", "The magnetic cell is twice as large as the crystal's primitive cell. That folds the bands, so the next band can be the same one, brought from another wavevector.", "A check of the slopes at some points suggests that the interpolation makes the holes about 7% too light."], "on_the_method": {"known_error": "We have no test on magnets or on bands as narrow as its electrons' and holes', whose masses depend strongly on the functional, and whose real carriers often hop as small polarons."}}, "run_times": {"this_property": ["r²SCAN+rVV10 single point with band energies, 9 runs (24 atoms, 72 k-points, spin-polarised): from 36 s (bands at 2 k-points) to 3.8 min (bands at 160 k-points) on 16 vCPUs, summing to 18 min.", "BoltzTraP2, band interpolation and Boltzmann transport (24 atoms, 46 bands, 736 irreducible k-points): 33 s on 4 vCPUs (Intel Xeon).", "Together these used 4.7 vCPU-hours."]}}